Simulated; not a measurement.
{"formula": "K2PtSeS", "space_group": "Imm2", "property": "relaxed structure and formation energy", "method": {"name": "r²SCAN+rVV10", "program": "our DFT code"}, "notes": ["A learned potential took the relaxation's first steps, and DFT finished it. No distortion of lower symmetry was looked for, except any that an order of spins or orbitals brings, so the crystal may be unstable against one.", "The values with spin–orbit coupling rest on a further run, with no atom moved. All the others leave it out. In our tests on six compounds, our DFT code and VASP differed by 0.01 eV per atom on average in the coupling's effect on the formation energy.", "The hull is built from a list of measured and predicted phases of these elements, in the same method. Most of those were relaxed by a learned potential and then loosely by DFT, which in a few left the potential's cell as it was.", "In our tests the cohesive energies of 22 transition metals missed by 0.4 eV per atom on average, and a compound carries its elements' errors in proportion.", "The formation energy is relative to bcc K, fcc Pt, trigonal Se and orthorhombic S₈.", "Our list of phases has no other structure of this formula, so none was compared.", "The gap in r²SCAN+rVV10 is typically 20 to 30% too narrow, by our tests."], "structure": {"cell": {"a": 3.672, "b": 9.467, "c": 7.191}, "sites": [["K", "4d", 0, 0.1956, 0], ["Pt", "2a", 0, 0, 0.4785], ["Se", "2b", 0, 0.5, 0.2096], ["S", "2b", 0, 0.5, 0.7681]], "relaxed_in": "r²SCAN+rVV10", "before_relaxation": {"source": "a calculated one from the Open Quantum Materials Database", "space_group": "Imm2", "cell": {"a": 3.722, "b": 9.708, "c": 7.254}, "sites": [["K", "4d", 0, 0.1971, 0], ["Pt", "2a", 0, 0, 0.4806], ["Se", "2b", 0, 0.5, 0.21], ["S", "2b", 0, 0.5, 0.7722]]}}, "values": {"formation_energy_eV_per_atom": -1.083, "energy_above_hull_meV_per_atom": 6, "cohesive_energy_eV_per_atom": 3.83, "band_gap_eV": 1.35, "gap_is_direct": false, "least_direct_gap_eV": 1.98, "density_g_per_cm3": 5.11, "volume_Å3_per_atom": 25.0, "magnetic_order": "none", "formation_energy_with_spin_orbit_eV_per_atom": -1.07, "band_gap_with_spin_orbit_eV": 1.28, "least_direct_gap_with_spin_orbit_eV": 1.81, "dimensions_of_bonding": 3, "is_polar": true, "nearest_neighbours_Å": {"Pt–S": 2.38, "Pt–Se": 2.48, "K–S": 3.24}, "neighbours": {"K": "3 S (2 at 3.24 and 1 at 3.33 Å) and 3 Se (1 at 3.25 and 2 at 3.34 Å)", "Pt": "2 S at 2.38 Å and 2 Se at 2.48 Å [PtS₂Se₂ square, angles 82 to 101°]", "Se": "2 Pt at 2.48 Å (96° apart) and 6 K (2 at 3.25 and 4 at 3.34 Å)", "S": "2 Pt at 2.38 Å (101° apart) and 6 K (4 at 3.24 and 2 at 3.33 Å)"}, "shortest_distances_of_other_pairs_Å": {"K–Pt": 3.42, "K–K": 3.67, "Pt–Pt": 3.67}, "lowest_mixture_of_other_formulas": [{"formula": "K2PtS2", "space_group": "Immm", "share_of_atoms": 0.5, "formation_energy_eV_per_atom": -1.117, "structure_is_from": "the Materials Project"}, {"formula": "K2PtSe2", "space_group": "Immm", "share_of_atoms": 0.5, "formation_energy_eV_per_atom": -1.061, "structure_is_from": "the Materials Project"}], "energy_above_that_mixture_meV_per_atom": 6}, "notes_on_the_results": {"notes": ["Through its 2 Se and 2 S, Pt shares edges with 2 Pt. That count leaves out K.", "No moments survive from a start with parallel spins.", "The band gap is indirect, from the zone-boundary point k = (0, 1, 0) to a point near k = (0.26, 0, 0.5). The least direct gap lies at a point near k = (0.22, 0, 0.5). Here k is in the reciprocal axes of the conventional cell."], "on_the_method": {"known_error": "On compounds with a large volume per atom in our tests, it missed measured formation enthalpies by 0.06 eV per atom and volumes by 1.7% on average. Its competing phases and elements may have used any of our builds. Put on one zero, their energies agreed within 0.13 meV per atom in nine of ten, but about one magnetic run in fifty ended in another state."}}, "run_times": {"relaxation_and_ground_state": ["The learned potential PET-MAD, first guess at the structure, which DFT may not use (5 atoms): 16 s on 4 vCPUs (AMD EPYC).", "Our DFT code, r²SCAN+rVV10 single point, 3 runs (5 atoms): from 8 s (72 k-points) to 20 s (288 k-points) on 4 vCPUs (Intel Xeon), summing to 39 s.", "Our DFT code, r²SCAN+rVV10 relaxation (5 atoms, 72 k-points, 6 steps): 15 s on 4 vCPUs (Intel Xeon).", "Our DFT code, r²SCAN+rVV10 single point with band energies, 2 runs (5 atoms, 80 k-points): 13 s (bands at 39 k-points) and 25 s (bands at 102 k-points) on 4 vCPUs (Intel Xeon).", "Our DFT code, r²SCAN+rVV10+SOC single point with band energies (5 atoms, 72 k-points, bands at 12 k-points): 17 s on 4 vCPUs (Intel Xeon).", "Together these used 8.3 vCPU-minutes."]}}